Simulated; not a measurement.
{"formula": "IrCuZn2", "space_group": "Pmmn", "property": "orbital make-up of the electronic states", "method": {"name": "r²SCAN, with Löwdin's projections of the states", "program": "our DFT code", "known_error": "In our tests on 61 crystals, our DFT code and VASP agreed within 0.05 eV on a centre and 1 point on a share nine times in ten, but another choice of orbitals often changes a share by 10 to 60% of itself, and typically moves a centre by 0.1 eV, or by 0.3 for an early metal's d and 0.7 for a metal's p."}, "notes": ["Our DFT code projects the states on free atoms' orbitals, made orthogonal by Löwdin's method, and our own script averages over energy, so counts and shares are approximate.", "A shell's centre is the mean energy of the middle 80% of its filled states, over all its element's atoms, and its marks are the means around their 10% and 90% points. Its count includes its share of the bonds, so a formally empty shell has one too.", "In our tests against measurement (in arXiv:1505.05245 and arXiv:2007.11150), r²SCAN put the d states of Zn and Cd 1.6 to 3.2 eV too high.", "Energies are from the Fermi level, and states are counted down to −12 eV, or −17 for Zn 3d. A shell may have gaps between its marks, so its centre is a mean and needn't be a level. Weight in a distant band can pull a mark far out, and the centre too.", "Densities of states are of both spins, and are converged to about 5%, except beside narrow peaks and in dips. Those at the Fermi level are averaged over about 0.1 eV, so beside a steep edge they take in its tail.", "These states are calculated without spin–orbit coupling, which would split Ir 5d."], "caution": "Some of these results are doubtful; see the notes after them.", "structure": {"origin_choice": 2, "cell": {"a": 4.294, "b": 5.414, "c": 4.508}, "sites": [["Ir", "2a", 0.25, 0.25, 0.1855], ["Cu", "2b", 0.25, 0.75, 0.1822], ["Zn", "4e", 0.25, 0.0004, 0.686]], "relaxed_in": "r²SCAN", "starting_structure": "a calculated one from the Open Quantum Materials Database"}, "values": {"filled_shells": {"Ir 5d": {"electrons_per_atom": 8.6, "centre_eV": -2.48, "lower_mark_eV": -5.5, "upper_mark_eV": -1.0}, "Cu 3d": {"electrons_per_atom": 9.8, "centre_eV": -3.08, "lower_mark_eV": -4.3, "upper_mark_eV": -1.7}, "Zn 3d": {"electrons_per_atom": 10.0, "centre_eV": -7.37, "lower_mark_eV": -7.9, "upper_mark_eV": -6.5}}, "states_at_the_fermi_level_per_eV_per_atom": 0.26, "mean_states_per_eV_per_atom_in_ranges_from_the_fermi_level": {"−1.5 to 0 eV": 0.7, "−0.3 to 0 eV": 0.28, "0 to 0.3 eV": 0.24, "0 to 1.5 eV": 0.28}, "shares_at_the_fermi_level_percent": {"Ir 5d": 36, "Cu 3d": 8, "Zn 3d": 2, "the rest": 54}, "states_at_the_fermi_level_per_eV_per_atom_of_its_element": {"Ir 5d": 0.37, "Cu 3d": 0.081, "Zn 3d": 0.01}}, "ground_state": {"method": "r²SCAN", "program": "our DFT code", "energy_above_hull_meV_per_atom": 25, "magnetic_order": "none"}, "notes_on_the_results": {"notes": ["Within 1.5 eV of the Fermi level the density of states, per eV and atom and averaged over about 0.1 eV, is highest (1.61) at the lower end of that range. Within 1.5 eV of the Fermi level it is lowest (0.23) at +0.25 eV.", "The rest of the states lies in shells that aren't named, such as most elements' outer s, or in no orbital, as between the atoms. At the Fermi level it is so large that the named shells are a poor description. Most metals' empty p shells aren't projected on, so their neighbours' counts and shares take in part of that weight.", "The remaining notes are on the crystal's structure and ground state.", "The crystal lies 25 meV per atom above another structure of this formula, one from Alexandria in space group P4/mmm."]}, "run_times": {"this_property": ["Our DFT code, r²SCAN single point with density of states (8 atoms, 448 k-points, 2,700-point k-mesh for the density of states): 17 s on 16 vCPUs (Intel Xeon)."]}}